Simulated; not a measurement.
{"formula": "FeSiO3", "space_group": "Pbca", "property": "a calculation that gave no result", "of": {"calculation": "magnetocrystalline anisotropy", "settings": {"functional": "r2SCAN", "self-consistent": false}}, "method": {"name": "magnetocrystalline anisotropy, for the crystal as relaxed in r²SCAN+U (U = 2.5 eV on Fe)", "program": "dft"}, "notes": ["The remaining notes are on the crystal's structure and ground state.", "The measured crystal that matches it was made under high pressure, and may be only metastable at normal pressure.", "In our tests on oxides, the gap in r²SCAN with a U missed measured ones by 0.5 eV on average, and was about as often too wide as too narrow.", "r²SCAN+U can choose the wrong magnetic order, or give one to a crystal that really has none."], "structure": {"cell": {"a": 5.258, "b": 18.475, "c": 9.092}, "sites": [["Fe", "8c", 0.1261, 0.1246, 0.1551], ["Fe", "8c", 0.1297, 0.1226, 0.5126], ["Si", "8c", 0.049, 0.7265, 0.6609], ["Si", "8c", 0.2151, 0.0262, 0.8337], ["O", "8c", 0.0381, 0.6863, 0.1587], ["O", "8c", 0.0562, 0.6863, 0.504], ["O", "8c", 0.0803, 0.552, 0.7039], ["O", "8c", 0.183, 0.1969, 0.7349], ["O", "8c", 0.1918, 0.5662, 0.9807], ["O", "8c", 0.2174, 0.5617, 0.3348]], "relaxed_in": "r²SCAN+U (U = 2.5 eV on Fe)", "starting_structure": "a measured one from the Crystallography Open Database"}, "ground_state": {"method": "r²SCAN+U", "program": "dft", "energy_above_hull_meV_per_atom": 0, "magnetic_order": "antiferromagnetic"}, "notes_on_the_results": {"notes": ["The anisotropy is not settled, since the spins' response to spin–orbit coupling comes out unstable. An unstable response may be the method's fault, or the calculated collinear order may be no minimum."]}, "run_times": {"this_calculation": ["r²SCAN single point with force-theorem magnetic anisotropy, stopped by an error, 3 runs (80 atoms, 18 k-points, spin-polarised): 9.2 to 41 min each on 16 vCPUs, summing to 69 min."]}}